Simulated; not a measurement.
{"formula": "C14H20N2O2S", "space_group": "P2_1", "property": "orbital make-up of the electronic states", "method": {"name": "r²SCAN+rVV10, with Löwdin's projections of the states", "program": "our DFT code", "known_error": "In our tests on 61 crystals, our DFT code and VASP agreed within 0.05 eV on a centre and 1 point on a share nine times in ten, but another choice of orbitals often changes a share by 10 to 60% of itself, and typically moves a centre by 0.1 eV, or by 0.3 for an early metal's d and 0.7 for a metal's p."}, "notes": ["Our DFT code projects the states on free atoms' orbitals, made orthogonal by Löwdin's method, and our own script averages over energy, so counts and shares are approximate.", "A shell's centre is the mean energy of the middle 80% of its filled states, over all its element's atoms, and its marks are the means around their 10% and 90% points. Its count includes its share of the bonds, so a formally empty shell has one too.", "What a shell has below the lowest energy that is counted, as in the 2s bands of N, O and F, is left out, so its count can be short.", "Energies are from the valence-band top, and states are counted down to −12 eV. A shell may have gaps between its marks, so its centre is a mean and needn't be a level. Weight in a distant band can pull a mark far out, and the centre too.", "The shares of the highest filled and the lowest empty state are means over any states that are degenerate with them. Those within 0.3 eV can differ, since a flatter band nearby can outweigh that state.", "The rest of the states lies in shells that aren't named, such as most elements' outer s, or in no orbital, as between the atoms.", "The remaining notes are on the crystal's structure and ground state.", "In a crystal of molecules, the gap in r²SCAN+rVV10 was typically 35 to 45% narrower than by G₀W₀ in our tests."], "values": {"filled_shells": {"C 2p": {"electrons_per_atom": 2.9, "centre_eV": -4.25, "lower_mark_eV": -8.5, "upper_mark_eV": -1.2}, "H 1s": {"electrons_per_atom": 0.7, "centre_eV": -5.01, "lower_mark_eV": -9.2, "upper_mark_eV": -2.1}, "O 2p": {"electrons_per_atom": 4.8, "centre_eV": -3.21, "lower_mark_eV": -6.7, "upper_mark_eV": -1.7}, "N 2p": {"electrons_per_atom": 4.0, "centre_eV": -4.18, "lower_mark_eV": -8.9, "upper_mark_eV": -0.2}, "S 3p": {"electrons_per_atom": 1.5, "centre_eV": -6.92, "lower_mark_eV": -9.4, "upper_mark_eV": -3.9}}, "shares_within_0.3_eV_of_the_valence_band_top_percent": {"N 2p": 48, "C 2p": 36, "H 1s": 7, "O 2p": 4, "the rest": 5}, "shares_within_0.3_eV_of_the_conduction_band_bottom_percent": {"C 2p": 80, "H 1s": 4, "S 3p": 3, "O 2p": 3, "N 2p": 2, "the rest": 8}, "shares_of_the_highest_filled_state_percent": {"N 2p": 48, "C 2p": 35, "H 1s": 8, "O 2p": 4, "the rest": 5}, "shares_of_the_lowest_empty_state_percent": {"C 2p": 78, "H 1s": 6, "S 3p": 4, "O 2p": 2, "N 2p": 2, "the rest": 8}}, "structure": {"cell": {"a": 10.03, "b": 6, "c": 11.321, "beta": 109.71}, "sites": [["C", "2a", 0.016, 0, 0.3315], ["C", "2a", 0.035, 0.1151, 0.6363], ["C", "2a", 0.0808, 0.3312, 0.6728], ["C", "2a", 0.1095, 0.5708, 0.4059], ["C", "2a", 0.1524, 0.2977, 0.987], ["C", "2a", 0.1595, 0.9527, 0.3741], ["C", "2a", 0.1637, 0.3794, 0.1186], ["C", "2a", 0.2021, 0.0556, 0.0146], ["C", "2a", 0.2088, 0.7378, 0.4128], ["C", "2a", 0.2701, 0.4363, 0.9615], ["C", "2a", 0.3212, 0.3201, 0.1779], ["C", "2a", 0.3254, 0.0737, 0.142], ["C", "2a", 0.3646, 0.6924, 0.4646], ["C", "2a", 0.3833, 0.4652, 0.0966], ["H", "2a", 0.022, 0.6675, 0.6958], ["H", "2a", 0.0497, 0.3152, 0.9133], ["H", "2a", 0.1111, -0.0143, 0.6374], ["H", "2a", 0.0949, 0.2864, 0.1581], ["H", "2a", 0.1156, 0.9545, 0.0238], ["H", "2a", 0.1468, 0.4049, 0.4386], ["H", "2a", 0.143, 0.5576, 0.1234], ["H", "2a", 0.2354, 0.0853, 0.3811], ["H", "2a", 0.2287, 0.5998, 0.9244], ["H", "2a", 0.2339, 0.9813, 0.9402], ["H", "2a", 0.3079, 0.9645, 0.2124], ["H", "2a", 0.3711, 0.1767, 0.8884], ["H", "2a", 0.37, 0.3546, 0.278], ["H", "2a", 0.386, 0.5218, 0.4988], ["H", "2a", 0.3801, 0.6385, 0.1259], ["H", "2a", 0.4159, 0.7222, 0.3946], ["H", "2a", 0.4141, 0.8045, 0.5433], ["H", "2a", 0.4277, 0.0285, 0.1345], ["H", "2a", 0.4134, 0.8709, 0.809], ["H", "2a", 0.4686, 0.7887, 0.9532], ["O", "2a", 0.2696, 0.6354, 0.7098], ["O", "2a", 0.3338, 0.2512, 0.6632], ["N", "2a", 0.3297, 0.3384, 0.8725], ["N", "2a", 0.4718, 0.9197, 0.8974], ["S", "2a", 0.2631, 0.3969, 0.7245]], "relaxed_in": "r²SCAN+rVV10", "starting_structure": "a measured one from the Crystallography Open Database"}, "ground_state": {"method": "r²SCAN+rVV10", "program": "our DFT code", "energy_above_hull_meV_per_atom": 162, "magnetic_order": "none"}, "run_times": {"this_property": ["Our DFT code, r²SCAN+rVV10 single point with density of states (78 atoms, 36 k-points, 324-point k-mesh for the density of states): 5.2 min on 16 vCPUs (Intel Xeon)."]}}